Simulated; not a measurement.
{"subject": "Segregation of Nb to the coincidence interface of Mo(110) with TiN(001)", "series": ["Guests at the coincidence interface of Mo(110) with TiN(001), in which the guest changes", "Nb at the interfaces of Mo (bcc), in which the other material or the faces that meet changes"], "method": "Plane-wave PAW r²SCAN, at a cutoff of 510 eV, with no spin–orbit coupling, zero-point energy or entropy. The periodic cell has 150 sites and one guest for every 0.84 nm² of the interface, 8.2 Å from its images. Its size is fixed, and its second interface, whose atoms are held, is 13.4 Å away across the Mo. The learned potential PET-MAD proposed forms at the interface from 26 starts. r²SCAN relaxed 7 of those forms, mostly the likeliest to be lowest. The perfect crystal, in a cell of 128 sites, was searched likewise. The starts had the guest both on sites and in holes, and an atom that it replaces goes to the perfect crystal. A guest beside a vacancy wasn't tried, and a large one may lie lower there. Nor was it tried on the sites of the TiN or inside that, where it may lie lower. Relaxations ran to 0.015 eV/Å, looser than the program's default, on 5 k-points with a Gaussian smearing of 0.25 eV. Each energy is a single point on 30 k-points, at a smearing of 0.15 eV, with a search for lower electronic states, extrapolated to no smearing. In those the program solves a few k-points and interpolates to the rest, which isn't its default, and the search's trials take a coarser mesh. The other cells' meshes are about as dense. The other methods are such single points on r²SCAN's lowest structures, scaled to their own volume of Mo: PBEsol (480 eV, lengths × 0.9932) and RPBE (480 eV, lengths × 1.008). Neighbours are an element's atoms up to 1.25 times as far as its nearest. A segregation energy is a form's energy less that of the guest's lowest form in the perfect crystal, so a negative one means that the interface binds it. Whether the guest would dissolve or precipitate isn't tested.", "known_errors": "In our tests on 6 cases at interfaces, twice the area moved the lowest segregation energy by 0.04 eV on average (8% of the mean size, and at most 0.11 eV), and the change in the work of separation by 0.07 eV on average (8% of the mean size, and at most 0.18 eV). Harder searches on other potentials found a form over 0.05 eV lower, in the bulk or at the interface, in none of 20 random cases, and on the faces in 4 of 20. None of those tests had a compound wire or SiO2. ", "lab_check": "Too few measurements could be compared to pass or fail our segregation energies at interfaces. Against the only one, a loosely measured enthalpy at Al's interface with Al₂O₃, r²SCAN bound the guest too weakly, by 57% of the measured size.", "clean_interface": {"method": "r²SCAN", "surface_cells_of_wire_and_partner": [12, 10], "angle_between_their_shortest_lattice_vectors_deg": 26.2, "wire_strain_percent": 0, "partner_principal_strains_percent": [-1.9, -4.1], "wire_thickness_A": 13.4, "partner_thickness_A": 8.8, "wire_atoms_in_a_full_layer": 12, "wire_atoms_added_at_the_interface": -2, "wires_outer_layers": [{"atoms": 10, "spacing_from_the_partners_first_layer_A": 2.15}], "pairs_across_the_interface": {"Mo-N": {"shortest_A": 2.19, "within_2.7_A": {"pairs_per_nm2": 11.9, "mean_A": 2.21}}, "Mo-Ti": {"shortest_A": 2.7, "within_3.77_A": {"pairs_per_nm2": 47.5, "mean_A": 2.96}}}, "parted_face": "The faces keep the interface's own arrangement or number of atoms, so they aren't both perfect.", "work_of_adhesion_against_a_perfect_face_J_m2": 2.2, "work_of_parting_one_layer_within_the_wire_J_m2": 5.0, "found_by": "learned potentials' searches over translations and the number of the wire's atoms, with the lowest forms relaxed in r²SCAN. The orientation and termination were chosen, and the interface was kept sharp."}, "in_the_perfect_crystal": [{"form": "in place of Mo", "r²SCAN": {"site_without_the_guest": {"neighbours": "14 Mo at a mean 2.91 Å", "Voronoi_volume_A3": 15.6}, "guest_to_neighbours_A": {"Mo": [2.75, 2.75, 2.75, 2.75, 2.75, 2.75, 2.75, 2.75, 3.16, 3.16, 3.16, 3.16, 3.16, 3.16]}, "guest_Voronoi_volume_A3": 15.9, "largest_move_of_the_host_A": 0.02, "guest_Bader_charge_e": 0.69}}], "at_the_interface": [{"form": "in place of Mo, 1.1 Å from the plane", "such_places_per_nm2": 2.37, "r²SCAN": {"site_without_the_guest": {"neighbours": "1 N at a mean 2.23 Å, 7 Mo at a mean 2.92 Å and 4 Ti at a mean 2.98 Å", "Voronoi_volume_A3": 16.9}, "guest_to_neighbours_A": {"N": [2.25], "Mo": [2.59, 2.87, 2.95, 3.01, 3.03, 3.03, 3.08], "Ti": [2.84, 2.87, 3.15, 3.22]}, "guest_Voronoi_volume_A3": 17.3, "largest_move_of_the_host_A": 0.06, "guest_Bader_charge_e": 0.72, "segregation_energy_eV": -0.23}}, {"form": "in place of Mo, 1.1 Å from the plane (the roomiest site)", "such_places_per_nm2": 2.37, "r²SCAN": {"site_without_the_guest": {"Voronoi_volume_A3": 17.2}, "guest_to_neighbours_A": {"N": [2.24], "Mo": [2.66, 2.81, 2.83, 2.95, 3.04, 3.04, 3.25], "Ti": [2.84, 2.94, 3.13, 3.14]}, "guest_Voronoi_volume_A3": 17.6, "largest_move_of_the_host_A": 0.06, "guest_Bader_charge_e": 0.67, "segregation_energy_eV": -0.17}}, {"form": "in place of Mo, 1.0 Å from the plane", "such_places_per_nm2": 2.37, "r²SCAN": {"site_without_the_guest": {"neighbours": "1 N at a mean 2.22 Å, 7 Mo at a mean 2.87 Å and 4 Ti at a mean 2.95 Å", "Voronoi_volume_A3": 16.0}, "guest_to_neighbours_A": {"N": [2.25], "Mo": [2.56, 2.79, 2.9, 2.9, 2.95, 3.02, 3.13], "Ti": [2.78, 2.86, 3.15, 3.19]}, "guest_Voronoi_volume_A3": 16.5, "largest_move_of_the_host_A": 0.08, "guest_Bader_charge_e": 0.7, "segregation_energy_eV": -0.11}}, {"form": "in place of Mo, 1.1 Å from the plane", "such_places_per_nm2": 2.37, "r²SCAN": {"site_without_the_guest": {"neighbours": "1 N at a mean 2.19 Å, 7 Mo at a mean 2.89 Å and 4 Ti at a mean 2.94 Å", "Voronoi_volume_A3": 16.6}, "guest_to_neighbours_A": {"N": [2.23], "Mo": [2.68, 2.78, 2.87, 2.89, 2.95, 2.98, 3.29], "Ti": [2.77, 2.95, 3.07, 3.18]}, "guest_Voronoi_volume_A3": 17.3, "largest_move_of_the_host_A": 0.09, "guest_Bader_charge_e": 0.64, "segregation_energy_eV": -0.09}}, {"form": "in place of Mo, 1.0 Å from the plane", "such_places_per_nm2": 2.37, "r²SCAN": {"site_without_the_guest": {"neighbours": "1 N at a mean 2.20 Å, 6 Mo at a mean 2.77 Å and 4 Ti at a mean 2.95 Å", "Voronoi_volume_A3": 15.9}, "guest_to_neighbours_A": {"N": [2.21], "Mo": [2.6, 2.76, 2.77, 2.83, 2.83, 3.04], "Ti": [2.79, 2.88, 3.09, 3.18]}, "guest_Voronoi_volume_A3": 16.4, "largest_move_of_the_host_A": 0.08, "guest_Bader_charge_e": 0.66, "segregation_energy_eV": -0.03}}, {"form": "in place of Mo, 3.2 Å from the plane", "such_places_per_nm2": 2.37, "r²SCAN": {"site_without_the_guest": {"neighbours": "12 Mo at a mean 2.88 Å", "Voronoi_volume_A3": 16.6}, "guest_to_neighbours_A": {"Mo": [2.67, 2.74, 2.76, 2.77, 2.79, 2.83, 2.83, 2.89, 3.17, 3.23, 3.24, 3.27]}, "guest_Voronoi_volume_A3": 17.6, "largest_move_of_the_host_A": 0.18, "guest_Bader_charge_e": 0.72, "segregation_energy_eV": 0.01}}, {"form": "in place of Mo, 3.3 Å from the plane (the tightest site)", "such_places_per_nm2": 2.37, "r²SCAN": {"site_without_the_guest": {"neighbours": "12 Mo at a mean 2.86 Å", "Voronoi_volume_A3": 15.7}, "guest_to_neighbours_A": {"Mo": [2.56, 2.68, 2.73, 2.74, 2.77, 2.78, 2.8, 2.86, 3.14, 3.15, 3.16, 3.19]}, "guest_Voronoi_volume_A3": 16.2, "largest_move_of_the_host_A": 0.06, "guest_Bader_charge_e": 0.58, "segregation_energy_eV": 0.21}}], "lowest_form": {"segregation_energy_eV": {"r²SCAN": -0.23, "PBEsol": -0.24, "RPBE": -0.21}, "agreement": "The methods agree on the sign. In r²SCAN, PBEsol and RPBE the interface binds the guest. They span 0.03 eV, or 12% of the largest."}, "cohesion": {"method": "The cell is parted between its two materials by 13 Å of vacuum, with a dipole correction, and relaxed. The change in the work of separation is the guest's energy on the faces less that in its lowest form at the interface (Rice and Wang's measure), so a positive one strengthens it and a negative one embrittles it. This is ideal brittle parting, with no plasticity, and it matters only as far as the guest gathers there. r²SCAN relaxed 7 of the potential's forms on the faces. Some places that would also draw an added Mo atom out of the perfect crystal aren't counted for an added guest. The two materials stay joined at the cell's second interface.", "lab_check": "This sort missed its lab check, of the sign of a guest's effect on adhesion. With the guest in the lowest form that counted on either face, r²SCAN (in some cases r²SCAN+rVV10) had the right sign in 12 of 13 cases where it lowers a measured adhesion, and in 6 of 11 where it raises one (3 of 11 before we found values on oxides' faces unsound, and stopped counting them). With the guest kept on the wire's face those were 9 of 13 and 9 of 11. Most of the measurements are loose, and a bare face can be far more reactive than a real one.", "doubts": ["Some of these results are doubtful; see the notes after them."], "with_the_guest_on_the_face_of_the_wire": {"form": "in place of Mo, in the outermost plane of the face of Mo", "r²SCAN": {"site_without_the_guest": {"neighbours": "9 Mo at a mean 2.85 Å"}, "guest_to_neighbours_A": {"Mo": [2.7, 2.71, 2.72, 2.73, 2.77, 3.08, 3.13, 3.18, 3.18]}, "largest_move_of_the_host_A": 0.1, "guest_Bader_charge_e": 0.57, "change_in_work_function_eV": -0.02, "segregation_energy_eV": -0.24}, "change_in_work_of_separation_eV_per_guest": {"r²SCAN": -0.01, "PBEsol": 0.01, "RPBE": 0.03}, "at_this_coverage": {"r²SCAN": {"J_m2": 0.0, "percent_of_the_clean_work": -0.1}}, "agreement": "In r²SCAN, PBEsol and RPBE the value is within 0.05 eV of zero."}, "with_the_guest_on_the_face_of_the_other_material": {"form": "added, 1.8 Å beyond the outermost plane of the face of TiN", "r²SCAN": {"guest_to_neighbours_A": {"N": [1.96]}, "largest_move_of_the_host_A": 0.14, "guest_Bader_charge_e": 0.06, "change_in_work_function_eV": -0.15, "segregation_energy_eV": 4.28}, "change_in_work_of_separation_eV_per_guest": {"r²SCAN": 4.51, "PBEsol": 4.82, "RPBE": 4.49}, "at_this_coverage": {"r²SCAN": {"J_m2": 0.86, "percent_of_the_clean_work": 28.9}}, "agreement": "The methods agree on the sign. In r²SCAN, PBEsol and RPBE it raises the work of this parting, which isn't the easiest. They span 0.33 eV, or 7% of the largest."}, "notes_on_the_results": {"doubts": ["In r²SCAN, on the faces, the final single point has forces of up to 0.47 eV/Å, so the form may lie somewhat lower.", "So its faces are metastable, and the value of a guest that disturbs them is unsure by up to about 1.6 eV."]}}, "structure": {"about": "The lowest form at the interface, relaxed in r²SCAN, in Å, from the guest outwards. The interface is normal to z.", "cell": [[8.186, 0.0, 0.0], [1.819, 10.29, 0.0], [0.0, 0.0, 22.202]], "atoms": "Nb 0.00 0.00 0.00; N 0.19 0.33 2.21; Mo 0.61 1.17 -2.23; Ti 0.24 -1.71 2.25; Ti -1.85 0.33 2.17; Mo -1.21 -1.41 -2.19; Mo -2.04 -2.13 0.10; Mo 1.95 2.30 -0.01; Mo 1.45 -1.46 -2.22; Mo -1.65 2.55 -0.01; Mo 2.59 -1.65 0.10; Ti 2.26 0.35 2.17; Ti 0.15 2.40 2.13; Mo -2.15 1.13 -2.19; N -1.81 -1.74 2.28; Mo 0.56 -3.40 0.11; Mo -3.56 0.36 0.04; N 2.31 -1.69 2.27; N -1.88 2.41 2.19; N 2.19 2.40 2.19; Mo 3.30 1.08 -2.12; Mo -0.31 3.69 -2.17; Ti 0.20 0.35 4.31; N 0.30 -3.75 2.29; Mo -0.32 -0.16 -4.41; N -3.87 0.35 2.22; Mo -0.33 -4.04 -2.18; N 0.25 -1.71 4.38; Ti -1.75 -3.78 2.22; N -1.84 0.35 4.34; Mo -3.96 -1.47 -2.15; Ti -3.84 -1.73 2.23; Mo 0.34 4.83 0.02; N 2.25 0.35 4.31; N 0.15 2.40 4.31; Mo 2.45 3.72 -2.19; Ti 2.34 -3.76 2.23; N 0.12 4.47 2.21; Mo 2.43 -0.16 -4.41; Ti -1.81 -1.72 4.38; Mo 2.43 -3.99 -2.15; Mo -1.23 2.42 -4.40; Ti 2.30 -1.70 4.36; Mo 0.61 -2.73 -4.41; Mo 1.52 2.42 -4.38; Mo -3.01 3.76 -2.13; Ti -1.89 2.41 4.30; Ti 4.25 2.40 2.08; Ti -1.94 4.46 2.15; Mo -3.05 -0.16 -4.38; Ti 2.20 2.40 4.30; Ti 2.16 4.48 2.15; Mo -2.97 -4.01 -2.21; Mo -2.13 -2.73 -4.40; Mo -4.12 -3.88 0.09; Ti 0.30 -3.77 4.38; Ti -3.89 0.36 4.32; N -3.81 -3.80 2.27; Mo 3.90 4.42 0.06; N -1.76 -3.77 4.38; N -3.85 -1.71 4.38; Mo 3.33 -2.73 -4.38; Ti 0.11 4.46 4.32; N 2.34 -3.77 4.38; N 4.25 2.40 4.27; N -1.94 4.46 4.31; N 4.19 4.44 2.23; N 0.19 0.35 6.51; Mo 4.24 2.42 -4.41; N 2.15 4.46 4.34; Mo 0.61 4.99 -4.41; Mo 0.61 1.13 -6.61; Ti 0.24 -1.70 6.53; Ti -1.84 0.36 6.53; Ti 2.23 0.36 6.48; Mo -1.22 -1.44 -6.61; Ti -3.81 -3.79 4.37; Ti 0.15 2.40 6.51; Mo 1.52 -1.45 -6.62; Mo -2.13 4.99 -4.40; N -1.80 -1.71 6.55; Mo -2.14 1.13 -6.62; N 2.29 -1.71 6.52; N -1.89 2.40 6.47; N 2.20 2.41 6.47; Mo 3.33 4.99 -4.38; Ti 4.20 4.45 4.32; Mo 3.33 1.13 -6.62; N -3.89 0.35 6.47; N 0.29 -3.77 6.55; Mo -0.32 3.70 -6.61; Mo -0.31 -4.02 -6.61; Ti -1.75 -3.78 6.53; Ti -3.84 -1.70 6.55; Mo -3.95 -1.44 -6.62; N 0.11 4.46 6.51; Ti 2.33 -3.78 6.55; Mo 2.44 3.70 -6.63; Ti -1.93 4.45 6.48; Ti 4.24 2.41 6.46; Mo 2.43 -4.02 -6.62; Mo -3.04 3.70 -6.62; Ti 2.14 4.45 6.53; Mo -3.04 -4.02 -6.62; N -3.80 -3.77 6.52; Ti 0.16 0.30 8.75; Mo -0.31 -0.14 -8.81; N 2.25 0.35 8.53; N 0.25 -1.70 8.73; N -1.87 0.40 8.69; N 4.20 4.46 6.47; N 0.15 2.41 8.65; Ti -1.85 -1.74 8.71; Ti 2.31 -1.69 8.65; Ti -1.86 2.47 8.65; Mo 2.45 -0.16 -8.88; Mo -1.22 2.37 -8.82; Ti 2.16 2.35 8.65; Mo 0.64 -2.74 -8.83; Mo 1.52 2.45 -8.82; Mo -3.03 -0.19 -8.87; Ti -3.89 0.40 8.60; Ti 0.33 -3.74 8.71; Mo -2.16 -2.73 -8.83; N -1.76 -3.77 8.73; N -3.86 -1.68 8.73; N 4.24 2.41 8.48; N 2.34 -3.80 8.73; N -1.94 4.46 8.53; Ti 0.14 4.51 8.75; Mo 3.33 -2.74 -8.88; N 2.17 4.41 8.69; Mo 0.61 4.96 -8.81; Mo 4.24 2.41 -8.91; Ti -3.83 -3.79 8.65; Mo -2.15 4.99 -8.88; Ti 4.19 4.41 8.60; Mo 3.33 5.01 -8.87; Mo 0.66 1.19 -10.95; Mo -1.15 -1.44 -10.91; Mo 1.44 -1.44 -10.98; Mo -2.15 1.01 11.04; Mo 3.31 1.13 -11.00; Mo -0.36 3.62 -10.95; Mo -0.37 -4.04 -10.91; Mo -3.94 -1.51 10.93; Mo 2.42 -3.96 10.93; Mo 2.45 3.81 11.04; Mo -3.01 3.69 -11.00; Mo -2.96 -4.03 -10.98"}, "run_times": ["relaxations with the learned potential PET-MAD, which propose the guest's sites, 3 runs (128 to 150 atoms): 133 to 247 s each on 16 vCPUs (AMD EPYC, Intel Xeon).", "r²SCAN relaxation, 13 runs (128 to 150 atoms): 151 to 1,768 s each on 8 vCPUs (AMD EPYC, Intel Xeon).", "r²SCAN single point, with a search for lower electronic states, in the DFT code, 2 runs (128 to 150 atoms): 35 to 75 s each on one H200.", "r²SCAN single point, with a search for lower electronic states, in the DFT code, 9 runs (128 to 150 atoms): 587 to 1,378 s each on 16 vCPUs (AMD EPYC, Intel Xeon).", "PBEsol stresses of the perfect crystal, for its lattice, in the DFT code (1 atoms): 5 s on 16 vCPUs (AMD EPYC).", "PBEsol single point, with a search for lower electronic states, in the DFT code, 3 runs (128 to 150 atoms): 24 to 37 s each on one H200.", "PBEsol single point, with a search for lower electronic states, in the DFT code (128 atoms): 269 s on 16 vCPUs (AMD EPYC).", "RPBE stresses of the perfect crystal, for its lattice, in the DFT code (1 atoms): 4 s on 16 vCPUs (AMD EPYC).", "RPBE single point, with a search for lower electronic states, in the DFT code, 3 runs (128 to 150 atoms): 20 to 41 s each on one H200.", "RPBE single point, with a search for lower electronic states, in the DFT code (128 atoms): 164 s on 16 vCPUs (AMD EPYC).", "PBEsol single point, with a search for lower electronic states, in the DFT code, 3 runs (150 to 151 atoms): 37 to 54 s each on one H100.", "RPBE single point, with a search for lower electronic states, in the DFT code, 3 runs (150 to 151 atoms): 44 to 63 s each on one H100.", "r²SCAN relaxation (150 atoms): 21 s on one H200.", "r²SCAN relaxation, 9 runs (150 to 151 atoms): 18 to 37 s each on one H100.", "r²SCAN single point, with a search for lower electronic states, in the DFT code, 4 runs (150 to 151 atoms): 72 to 142 s each on one H100."]}